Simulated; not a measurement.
{"material": "amorphous Al₀.₅Y₀.₅O₁.₂₉N₀.₁₄ on GaN", "family": "amorphous insulators on GaN and silicon carbide", "design": {"channel": "GaN", "host": "Al", "guest": "Y", "share": 0.5, "nitrogen": 0.1}, "what": "one periodic stack of amorphous Al₀.₅Y₀.₅O₁.₂₉N₀.₁₄ and GaN(0001), with two interfaces", "formula": "Al24Ga120Y24H18N128O69", "method": "Quenched from the melt with the learned potential PET-MAD, and partly relaxed in r²SCAN with the channel's inner planes held. The barriers use this stack's line-up, HSE06 edges for the channel, and dielectric-dependent PBE0 edges for the vibrating glass. The channel is two mirrored halves, whose backs are capped with hydrogen and face each other across a gap.", "check_against_measurements": {"summary": "Barriers for holes were compared with 18 photoemission values from three groups, mostly of simple oxides on GaN. A change of insulator within one group's values was 0.63 eV off, against 1.03 eV for predicting no change, but among the metal oxides alone it was hardly better than predicting no change. Barriers for electrons failed the same check (1.6 eV off, no better than no change), and oxynitrides, the interface's own dipole and the other properties are unchecked.", "properties": {"barrier for holes": {"bar": "missed, with an error in a change of 0.63 eV, where 0.5 was allowed and predicting no change gives 1.03", "least_change_taken_as_resolved": "0.65 eV"}}, "failed": {"barrier for electrons": "an error in a change of 1.63 eV, against a bar of 0.50 and 1.60 for predicting no change"}}, "known_limit": "Against 12 measured cases on GaN and SiC, ten of this method's conduction edges were within about 0.8 eV, as often high as low. MgO's was about 3 eV too low, and that of an oxide of Al and Ti 1.5 eV too high. So a change in the barrier for electrons between insulators was no better than predicting none.", "caveats": ["By our own rule, a cell is partly crystallised if its cations' strongest Bragg peak is over half a perfect crystal's. Glassy ones have 0.15 to 0.4 of it, and some lie between.", "The hybrid's gaps of these glasses can miss those of real films by about 2 eV either way. Silica's is 9.9 eV against a measured 8.9 (Afanas'ev and Stesmans, 2000), and MgO's barriers on GaN are 2.3 eV for holes and 0.1 for electrons, against a measured 1.2 and 2.8 (Supardan and colleagues, 2019)."], "against_photoemission": "This very pair wasn't compared. In the check's Al₂O₃ on GaN, the insulator's conduction edge over the channel's valence edge is 0.13 eV above the median of 3 series of measurements (whose values span 0.8 eV), and the barrier for holes is within 0.1 eV of the median of 2 series of measurements (whose values span 0.8 eV). In the check's Al₀.₆₄Ti₀.₃₆O₁.₆₈ on GaN, the insulator's conduction edge over the channel's valence edge is 1.55 eV above one group's measured value, and the barrier for holes is 0.66 eV above one group's measured value. Nitrogen moves the valence edge, and this design may miss by another amount.", "quench_ps": 13.8, "partly_crystallised": false, "strongest_bragg_peak_of_the_cations": 0.252, "barriers_ev": {"electrons": 1.401, "holes": 0.923}, "r2scan_gap_at_one_k_point_ev": 1.825, "largest_force_left_ev_angstrom": 0.072, "structure_from_learned_potential": {"lattice_angstrom": [[9.567, 5.524, 0.0], [-9.567, 5.524, 0.0], [0.0, 0.0, 46.793]], "sites_fractional": [["Ga", 0.9989, 0.4974, 0.5931], ["Ga", 0.1663, 0.8307, 0.6], ["Ga", 0.9966, 0.9962, 0.6048], ["Ga", 0.1648, 0.332, 0.5984], ["Ga", 0.3337, 0.6651, 0.6003], ["Ga", 0.3314, 0.1646, 0.5992], ["Ga", 0.5026, 0.4968, 0.5994], ["Ga", 0.6682, 0.832, 0.6007], ["Ga", 0.499, 0.9968, 0.5998], ["Ga", 0.666, 0.3287, 0.5978], ["Ga", 0.8341, 0.6626, 0.5997], ["Ga", 0.8331, 0.1621, 0.5964], ["N", 0.1706, 0.6675, 0.5849], ["N", 0.3316, 0.9971, 0.5864], ["N", 0.1623, 0.1607, 0.5872], ["N", 0.3367, 0.4996, 0.5865], ["N", 0.5012, 0.8324, 0.5865], ["N", 0.4989, 0.3305, 0.5854], ["N", 0.6684, 0.6647, 0.5867], ["N", 0.835, 0.9939, 0.5861], ["N", 0.6637, 0.1624, 0.5853], ["N", 0.8276, 0.4965, 0.5841], ["N", 0.999, 0.8318, 0.5877], ["N", 0.9997, 0.3297, 0.5835], ["Ga", 0.1689, 0.6684, 0.5435], ["Ga", 0.3333, 0.9996, 0.5444], ["Ga", 0.165, 0.1646, 0.5449], ["Ga", 0.3341, 0.5004, 0.5444], ["Ga", 0.5004, 0.8335, 0.5446], ["Ga", 0.4996, 0.3331, 0.5438], ["Ga", 0.667, 0.6667, 0.5445], ["Ga", 0.8342, 0.9981, 0.5445], ["Ga", 0.6658, 0.1658, 0.5436], ["Ga", 0.8315, 0.4999, 0.5429], ["Ga", 0.9999, 0.8341, 0.5452], ["Ga", 0.0002, 0.3321, 0.5426], ["N", 0.0, 0.5, 0.5304], ["N", 0.1667, 0.8333, 0.5304], ["N", 0.0, 0.0, 0.5304], ["N", 0.1667, 0.3333, 0.5304], ["N", 0.3333, 0.6667, 0.5304], ["N", 0.3333, 0.1667, 0.5304], ["N", 0.5, 0.5, 0.5304], ["N", 0.6667, 0.8333, 0.5304], ["N", 0.5, 0.0, 0.5304], ["N", 0.6667, 0.3333, 0.5304], ["N", 0.8333, 0.6667, 0.5304], ["N", 0.8333, 0.1667, 0.5304], ["Ga", 0.0, 0.5, 0.4886], ["Ga", 0.1667, 0.8333, 0.4886], ["Ga", 0.0, 0.0, 0.4886], ["Ga", 0.1667, 0.3333, 0.4886], ["Ga", 0.3333, 0.6667, 0.4886], ["Ga", 0.3333, 0.1667, 0.4886], ["Ga", 0.5, 0.5, 0.4886], ["Ga", 0.6667, 0.8333, 0.4886], ["Ga", 0.5, 0.0, 0.4886], ["Ga", 0.6667, 0.3333, 0.4886], ["Ga", 0.8333, 0.6667, 0.4886], ["Ga", 0.8333, 0.1667, 0.4886], ["N", 0.1667, 0.6667, 0.4749], ["N", 0.3333, 1.0, 0.4749], ["N", 0.1667, 0.1667, 0.4749], ["N", 0.3333, 0.5, 0.4749], ["N", 0.5, 0.8333, 0.4749], ["N", 0.5, 0.3333, 0.4749], ["N", 0.6667, 0.6667, 0.4749], ["N", 0.8333, 1.0, 0.4749], ["N", 0.6667, 0.1667, 0.4749], ["N", 0.8333, 0.5, 0.4749], ["N", 0.0, 0.8333, 0.4749], ["N", 1.0, 0.3333, 0.4749], ["Ga", 0.1667, 0.6667, 0.4331], ["Ga", 0.3333, 1.0, 0.4331], ["Ga", 0.1667, 0.1667, 0.4331], ["Ga", 0.3333, 0.5, 0.4331], ["Ga", 0.5, 0.8333, 0.4331], ["Ga", 0.5, 0.3333, 0.4331], ["Ga", 0.6667, 0.6667, 0.4331], ["Ga", 0.8333, 1.0, 0.4331], ["Ga", 0.6667, 0.1667, 0.4331], ["Ga", 0.8333, 0.5, 0.4331], ["Ga", 0.0, 0.8333, 0.4331], ["Ga", 1.0, 0.3333, 0.4331], ["N", 0.0, 0.5, 0.4194], ["N", 0.1667, 0.8333, 0.4194], ["N", 0.0, 0.0, 0.4194], ["N", 0.1667, 0.3333, 0.4194], ["N", 0.3333, 0.6667, 0.4194], ["N", 0.3333, 0.1667, 0.4194], ["N", 0.5, 0.5, 0.4194], ["N", 0.6667, 0.8333, 0.4194], ["N", 0.5, 0.0, 0.4194], ["N", 0.6667, 0.3333, 0.4194], ["N", 0.8333, 0.6667, 0.4194], ["N", 0.8333, 0.1667, 0.4194], ["Ga", 0.0, 0.5, 0.3776], ["Ga", 0.1667, 0.8333, 0.3776], ["Ga", 0.0, 0.0, 0.3776], ["Ga", 0.1667, 0.3333, 0.3776], ["Ga", 0.3333, 0.6667, 0.3776], ["Ga", 0.3333, 0.1667, 0.3776], ["Ga", 0.5, 0.5, 0.3776], ["Ga", 0.6667, 0.8333, 0.3776], ["Ga", 0.5, 0.0, 0.3776], ["Ga", 0.6667, 0.3333, 0.3776], ["Ga", 0.8333, 0.6667, 0.3776], ["Ga", 0.8333, 0.1667, 0.3776], ["N", 0.1667, 0.6667, 0.3639], ["N", 0.3333, 1.0, 0.3639], ["N", 0.1667, 0.1667, 0.3639], ["N", 0.3333, 0.5, 0.3639], ["N", 0.5, 0.8333, 0.3639], ["N", 0.5, 0.3333, 0.3639], ["N", 0.6667, 0.6667, 0.3639], ["N", 0.8333, 1.0, 0.3639], ["N", 0.6667, 0.1667, 0.3639], ["N", 0.8333, 0.5, 0.3639], ["N", 0.0, 0.8333, 0.3639], ["N", 1.0, 0.3333, 0.3639], ["H", 0.3333, 1.0, 0.3421], ["H", 0.1667, 0.1667, 0.3421], ["H", 0.3333, 0.5, 0.3421], ["H", 0.5, 0.8333, 0.3421], ["H", 0.6667, 0.6667, 0.3421], ["H", 0.6667, 0.1667, 0.3421], ["H", 0.8333, 0.5, 0.3421], ["H", 0.0, 0.8333, 0.3421], ["H", 1.0, 0.3333, 0.3421], ["Ga", 0.0091, 0.5092, 0.9967], ["Ga", 0.1725, 0.8371, 0.0024], ["Ga", 0.9998, 0.0105, 0.0035], ["Ga", 0.1725, 0.3386, 0.9962], ["Ga", 0.3358, 0.6671, 0.004], ["Ga", 0.3269, 0.1645, 0.001], ["Ga", 0.5052, 0.5092, 0.9999], ["Ga", 0.6703, 0.8401, 0.0], ["Ga", 0.5009, 0.0074, 0.9982], ["Ga", 0.6689, 0.3416, 0.0], ["Ga", 0.8437, 0.6819, 0.9949], ["Ga", 0.8288, 0.1723, 0.0003], ["N", 0.1676, 0.6683, 0.0148], ["N", 0.3374, 0.0044, 0.0145], ["N", 0.1678, 0.1749, 0.0148], ["N", 0.3355, 0.4995, 0.0144], ["N", 0.5035, 0.8409, 0.013], ["N", 0.4988, 0.3366, 0.0126], ["N", 0.6746, 0.6742, 0.0129], ["N", 0.8299, 0.0066, 0.0149], ["N", 0.6641, 0.1732, 0.014], ["N", 0.8406, 0.5103, 0.0108], ["N", 0.0059, 0.8421, 0.0138], ["N", 0.0034, 0.3401, 0.0113], ["Ga", 0.1655, 0.6658, 0.0561], ["Ga", 0.3346, 0.0009, 0.0558], ["Ga", 0.1673, 0.1687, 0.0559], ["Ga", 0.3331, 0.4981, 0.0556], ["Ga", 0.5015, 0.8355, 0.0553], ["Ga", 0.5, 0.3338, 0.055], ["Ga", 0.6687, 0.6677, 0.0548], ["Ga", 0.8323, 0.0008, 0.0561], ["Ga", 0.6661, 0.1672, 0.0554], ["Ga", 0.8354, 0.5024, 0.054], ["Ga", 0.9999, 0.8335, 0.0554], ["Ga", 0.0015, 0.3349, 0.0541], ["N", 0.0, 0.5, 0.0692], ["N", 0.1667, 0.8333, 0.0692], ["N", 0.0, 0.0, 0.0692], ["N", 0.1667, 0.3333, 0.0692], ["N", 0.3333, 0.6667, 0.0692], ["N", 0.3333, 0.1667, 0.0692], ["N", 0.5, 0.5, 0.0692], ["N", 0.6667, 0.8333, 0.0692], ["N", 0.5, 0.0, 0.0692], ["N", 0.6667, 0.3333, 0.0692], ["N", 0.8333, 0.6667, 0.0692], ["N", 0.8333, 0.1667, 0.0692], ["Ga", 0.0, 0.5, 0.111], ["Ga", 0.1667, 0.8333, 0.111], ["Ga", 0.0, 0.0, 0.111], ["Ga", 0.1667, 0.3333, 0.111], ["Ga", 0.3333, 0.6667, 0.111], ["Ga", 0.3333, 0.1667, 0.111], ["Ga", 0.5, 0.5, 0.111], ["Ga", 0.6667, 0.8333, 0.111], ["Ga", 0.5, 0.0, 0.111], ["Ga", 0.6667, 0.3333, 0.111], ["Ga", 0.8333, 0.6667, 0.111], ["Ga", 0.8333, 0.1667, 0.111], ["N", 0.1667, 0.6667, 0.1247], ["N", 0.3333, 1.0, 0.1247], ["N", 0.1667, 0.1667, 0.1247], ["N", 0.3333, 0.5, 0.1247], ["N", 0.5, 0.8333, 0.1247], ["N", 0.5, 0.3333, 0.1247], ["N", 0.6667, 0.6667, 0.1247], ["N", 0.8333, 1.0, 0.1247], ["N", 0.6667, 0.1667, 0.1247], ["N", 0.8333, 0.5, 0.1247], ["N", 0.0, 0.8333, 0.1247], ["N", 1.0, 0.3333, 0.1247], ["Ga", 0.1667, 0.6667, 0.1665], ["Ga", 0.3333, 1.0, 0.1665], ["Ga", 0.1667, 0.1667, 0.1665], ["Ga", 0.3333, 0.5, 0.1665], ["Ga", 0.5, 0.8333, 0.1665], ["Ga", 0.5, 0.3333, 0.1665], ["Ga", 0.6667, 0.6667, 0.1665], ["Ga", 0.8333, 1.0, 0.1665], ["Ga", 0.6667, 0.1667, 0.1665], ["Ga", 0.8333, 0.5, 0.1665], ["Ga", 0.0, 0.8333, 0.1665], ["Ga", 1.0, 0.3333, 0.1665], ["N", 0.0, 0.5, 0.1802], ["N", 0.1667, 0.8333, 0.1802], ["N", 0.0, 0.0, 0.1802], ["N", 0.1667, 0.3333, 0.1802], ["N", 0.3333, 0.6667, 0.1802], ["N", 0.3333, 0.1667, 0.1802], ["N", 0.5, 0.5, 0.1802], ["N", 0.6667, 0.8333, 0.1802], ["N", 0.5, 0.0, 0.1802], ["N", 0.6667, 0.3333, 0.1802], ["N", 0.8333, 0.6667, 0.1802], ["N", 0.8333, 0.1667, 0.1802], ["Ga", 0.0, 0.5, 0.222], ["Ga", 0.1667, 0.8333, 0.222], ["Ga", 0.0, 0.0, 0.222], ["Ga", 0.1667, 0.3333, 0.222], ["Ga", 0.3333, 0.6667, 0.222], ["Ga", 0.3333, 0.1667, 0.222], ["Ga", 0.5, 0.5, 0.222], ["Ga", 0.6667, 0.8333, 0.222], ["Ga", 0.5, 0.0, 0.222], ["Ga", 0.6667, 0.3333, 0.222], ["Ga", 0.8333, 0.6667, 0.222], ["Ga", 0.8333, 0.1667, 0.222], ["N", 0.1667, 0.6667, 0.2357], ["N", 0.3333, 1.0, 0.2357], ["N", 0.1667, 0.1667, 0.2357], ["N", 0.3333, 0.5, 0.2357], ["N", 0.5, 0.8333, 0.2357], ["N", 0.5, 0.3333, 0.2357], ["N", 0.6667, 0.6667, 0.2357], ["N", 0.8333, 1.0, 0.2357], ["N", 0.6667, 0.1667, 0.2357], ["N", 0.8333, 0.5, 0.2357], ["N", 0.0, 0.8333, 0.2357], ["N", 1.0, 0.3333, 0.2357], ["H", 0.3333, 1.0, 0.2575], ["H", 0.1667, 0.1667, 0.2575], ["H", 0.3333, 0.5, 0.2575], ["H", 0.5, 0.8333, 0.2575], ["H", 0.6667, 0.6667, 0.2575], ["H", 0.6667, 0.1667, 0.2575], ["H", 0.8333, 0.5, 0.2575], ["H", 0.0, 0.8333, 0.2575], ["H", 1.0, 0.3333, 0.2575], ["Y", 0.9706, 0.3415, 0.659], ["O", 0.7964, 0.3042, 0.9154], ["Al", 0.4301, 0.9908, 0.9237], ["O", 0.1457, 0.4664, 0.7404], ["Al", 0.0079, 0.6414, 0.6511], ["N", 0.1808, 0.0772, 0.8565], ["O", 0.5425, 0.8738, 0.6899], ["Al", 0.5018, 0.7637, 0.7204], ["O", 0.6803, 0.8417, 0.9591], ["O", 0.0118, 0.8944, 0.7734], ["O", 0.6628, 0.823, 0.64], ["O", 0.7282, 0.0189, 0.8586], ["Y", 0.1227, 0.957, 0.9415], ["Y", 0.4927, 0.6862, 0.9375], ["Y", 0.114, 0.642, 0.8259], ["Y", 0.8433, 0.7822, 0.8106], ["Al", 0.8421, 0.344, 0.7852], ["O", 0.9359, 0.1972, 0.8904], ["Al", 0.2249, 0.9519, 0.8712], ["O", 0.6052, 0.0319, 0.906], ["O", 0.3436, 0.6517, 0.7017], ["O", 0.2666, 0.9738, 0.9081], ["Y", 0.6742, 0.2859, 0.7192], ["O", 0.9883, 0.9884, 0.6444], ["O", 0.2928, 0.1394, 0.9621], ["Y", 0.9429, 0.2197, 0.7264], ["O", 0.5626, 0.1248, 0.7555], ["Y", 0.9754, 0.1982, 0.9361], ["O", 0.5138, 0.0369, 0.9588], ["N", 0.8012, 0.219, 0.6932], ["O", 0.4845, 0.4044, 0.8964], ["O", 0.6041, 0.6706, 0.8226], ["Al", 0.3029, 0.06, 0.708], ["Y", 0.2649, 0.2847, 0.6673], ["Y", 0.182, 0.1015, 0.8102], ["O", 0.5308, 0.4988, 0.6405], ["N", 0.8886, 0.6002, 0.8304], ["O", 0.012, 0.4733, 0.7942], ["Al", 0.6197, 0.0087, 0.7686], ["O", 0.8019, 0.1768, 0.9614], ["Al", 0.7077, 0.1142, 0.8303], ["N", 0.8762, 0.723, 0.9548], ["O", 0.4644, 0.143, 0.6898], ["Al", 0.0029, 0.9605, 0.6807], ["O", 0.9607, 0.8033, 0.701], ["O", 0.5102, 0.5225, 0.9603], ["O", 0.0817, 0.2063, 0.7699], ["O", 0.0433, 0.5543, 0.9552], ["O", 0.3492, 0.7609, 0.8347], ["O", 0.9763, 0.0187, 0.9645], ["Y", 0.947, 0.0257, 0.8688], ["Y", 0.2945, 0.3457, 0.751], ["O", 0.5819, 0.4148, 0.8404], ["Al", 0.4953, 0.1644, 0.6526], ["O", 0.9337, 0.956, 0.9145], ["O", 0.7296, 0.6896, 0.7708], ["N", 0.3165, 0.0038, 0.7979], ["Al", 0.4048, 0.9439, 0.8217], ["Al", 0.7655, 0.1835, 0.886], ["O", 0.1156, 0.3462, 0.6927], ["O", 0.6758, 0.474, 0.691], ["O", 0.9434, 0.0209, 0.8166], ["O", 0.2306, 0.7085, 0.7829], ["Al", 0.5691, 0.5049, 0.7151], ["Al", 0.218, 0.701, 0.9476], ["Y", 0.5752, 0.4841, 0.7917], ["O", 0.4068, 0.5295, 0.7746], ["O", 0.5437, 0.7074, 0.8924], ["Al", 0.7416, 0.4132, 0.8341], ["O", 0.4888, 0.0101, 0.6401], ["Al", 0.9226, 0.1138, 0.7886], ["O", 0.1512, 0.803, 0.6398], ["Al", 0.84, 0.863, 0.9461], ["Al", 0.1017, 0.5622, 0.7634], ["O", 0.8479, 0.3275, 0.7486], ["Al", 0.9251, 0.6921, 0.8652], ["Y", 0.511, 0.8642, 0.8743], ["O", 0.9824, 0.4989, 0.6313], ["O", 0.7958, 0.029, 0.7601], ["Y", 0.189, 0.8727, 0.7619], ["N", 0.573, 0.9773, 0.8067], ["O", 0.349, 0.6773, 0.6399], ["O", 0.3546, 0.1804, 0.6388], ["O", 0.8436, 0.2039, 0.804], ["O", 0.8332, 0.1607, 0.6348], ["O", 0.1686, 0.3279, 0.9571], ["O", 0.2351, 0.8753, 0.7101], ["Al", 0.6774, 0.4845, 0.6539], ["O", 0.397, 0.4232, 0.7014], ["O", 0.5118, 0.1845, 0.9174], ["Y", 0.8463, 0.5184, 0.9334], ["O", 0.158, 0.341, 0.637], ["O", 0.8137, 0.5831, 0.8917], ["O", 0.1089, 0.7716, 0.8647], ["O", 0.3235, 0.6508, 0.9652], ["O", 0.6463, 0.3215, 0.6391], ["O", 0.3807, 0.2718, 0.7883], ["Y", 0.8403, 0.8414, 0.7394], ["Y", 0.4895, 0.2353, 0.8719], ["N", 0.7066, 0.2514, 0.8538], ["O", 0.3541, 0.7948, 0.9196], ["Y", 0.5038, 0.6583, 0.6646], ["O", 0.3091, 0.106, 0.7435], ["O", 0.3997, 0.9986, 0.8578], ["O", 0.5194, 0.8371, 0.7536], ["O", 0.6127, 0.6878, 0.7133], ["O", 0.2031, 0.8376, 0.9629], ["O", 0.8494, 0.798, 0.8588], ["Y", 0.4619, 0.7211, 0.7976], ["Al", 0.17, 0.5204, 0.7044], ["O", 0.6643, 0.3466, 0.9596], ["Y", 0.4505, 0.3242, 0.9396], ["Y", 0.328, 0.8202, 0.6695], ["Al", 0.4314, 0.1528, 0.7731], ["O", 0.0381, 0.6564, 0.7435], ["O", 0.5581, 0.402, 0.7443], ["Y", 0.6249, 0.5934, 0.8697], ["Y", 0.7396, 0.0152, 0.6694], ["Al", 0.0579, 0.7194, 0.7089], ["O", 0.8919, 0.0047, 0.701], ["Al", 0.6646, 0.1942, 0.9412], ["N", 0.0767, 0.6022, 0.6842], ["O", 0.7047, 0.3647, 0.7968], ["O", 0.1767, 0.0858, 0.6909], ["O", 0.8385, 0.6271, 0.6408]]}, "structure_after_r2scan": {"lattice_angstrom": [[9.567, 5.524, 0.0], [-9.567, 5.524, 0.0], [0.0, 0.0, 46.793]], "sites_fractional": [["Ga", 0.9983, 0.4947, 0.5935], ["Ga", 0.1656, 0.8281, 0.6005], ["Ga", 0.9967, 0.9944, 0.605], ["Ga", 0.1642, 0.3302, 0.5989], ["Ga", 0.3334, 0.6631, 0.6004], ["Ga", 0.3308, 0.1629, 0.5994], ["Ga", 0.5027, 0.4947, 0.5995], ["Ga", 0.6676, 0.8296, 0.601], ["Ga", 0.4982, 0.9945, 0.6002], ["Ga", 0.6654, 0.3262, 0.5981], ["Ga", 0.8335, 0.6603, 0.6002], ["Ga", 0.8322, 0.1594, 0.5969], ["N", 0.1698, 0.6654, 0.585], ["N", 0.3309, 0.9951, 0.5866], ["N", 0.1622, 0.1594, 0.5873], ["N", 0.3366, 0.4976, 0.5866], ["N", 0.5009, 0.8308, 0.5866], ["N", 0.4988, 0.3285, 0.5854], ["N", 0.6684, 0.6629, 0.5867], ["N", 0.8347, 0.9918, 0.5862], ["N", 0.663, 0.1604, 0.5854], ["N", 0.8271, 0.4946, 0.5842], ["N", 0.9985, 0.8297, 0.5879], ["N", 0.9988, 0.3272, 0.5836], ["Ga", 0.1688, 0.6683, 0.5437], ["Ga", 0.3331, 0.9993, 0.5446], ["Ga", 0.1651, 0.1646, 0.5451], ["Ga", 0.334, 0.5001, 0.5445], ["Ga", 0.5006, 0.8334, 0.5447], ["Ga", 0.4996, 0.3329, 0.5439], ["Ga", 0.6672, 0.6666, 0.5446], ["Ga", 0.8342, 0.9978, 0.5447], ["Ga", 0.6658, 0.1657, 0.5438], ["Ga", 0.8313, 0.4997, 0.5431], ["Ga", 0.9998, 0.8338, 0.5453], ["Ga", 0.0002, 0.3318, 0.5428], ["N", 0.0, 0.5, 0.5304], ["N", 0.1667, 0.8333, 0.5304], ["N", 0.0, 0.0, 0.5304], ["N", 0.1667, 0.3333, 0.5304], ["N", 0.3333, 0.6667, 0.5304], ["N", 0.3333, 0.1667, 0.5304], ["N", 0.5, 0.5, 0.5304], ["N", 0.6667, 0.8333, 0.5304], ["N", 0.5, 0.0, 0.5304], ["N", 0.6667, 0.3333, 0.5304], ["N", 0.8333, 0.6667, 0.5304], ["N", 0.8333, 0.1667, 0.5304], ["Ga", 0.0, 0.5, 0.4886], ["Ga", 0.1667, 0.8333, 0.4886], ["Ga", 0.0, 0.0, 0.4886], ["Ga", 0.1667, 0.3333, 0.4886], ["Ga", 0.3333, 0.6667, 0.4886], ["Ga", 0.3333, 0.1667, 0.4886], ["Ga", 0.5, 0.5, 0.4886], ["Ga", 0.6667, 0.8333, 0.4886], ["Ga", 0.5, 0.0, 0.4886], ["Ga", 0.6667, 0.3333, 0.4886], ["Ga", 0.8333, 0.6667, 0.4886], ["Ga", 0.8333, 0.1667, 0.4886], ["N", 0.1667, 0.6667, 0.4749], ["N", 0.3333, 1.0, 0.4749], ["N", 0.1667, 0.1667, 0.4749], ["N", 0.3333, 0.5, 0.4749], ["N", 0.5, 0.8333, 0.4749], ["N", 0.5, 0.3333, 0.4749], ["N", 0.6667, 0.6667, 0.4749], ["N", 0.8333, 1.0, 0.4749], ["N", 0.6667, 0.1667, 0.4749], ["N", 0.8333, 0.5, 0.4749], ["N", 0.0, 0.8333, 0.4749], ["N", 1.0, 0.3333, 0.4749], ["Ga", 0.1667, 0.6667, 0.4331], ["Ga", 0.3333, 1.0, 0.4331], ["Ga", 0.1667, 0.1667, 0.4331], ["Ga", 0.3333, 0.5, 0.4331], ["Ga", 0.5, 0.8333, 0.4331], ["Ga", 0.5, 0.3333, 0.4331], ["Ga", 0.6667, 0.6667, 0.4331], ["Ga", 0.8333, 1.0, 0.4331], ["Ga", 0.6667, 0.1667, 0.4331], ["Ga", 0.8333, 0.5, 0.4331], ["Ga", 0.0, 0.8333, 0.4331], ["Ga", 1.0, 0.3333, 0.4331], ["N", 0.0, 0.5, 0.4194], ["N", 0.1667, 0.8333, 0.4194], ["N", 0.0, 0.0, 0.4194], ["N", 0.1667, 0.3333, 0.4194], ["N", 0.3333, 0.6667, 0.4194], ["N", 0.3333, 0.1667, 0.4194], ["N", 0.5, 0.5, 0.4194], ["N", 0.6667, 0.8333, 0.4194], ["N", 0.5, 0.0, 0.4194], ["N", 0.6667, 0.3333, 0.4194], ["N", 0.8333, 0.6667, 0.4194], ["N", 0.8333, 0.1667, 0.4194], ["Ga", 0.0, 0.5, 0.3776], ["Ga", 0.1667, 0.8333, 0.3776], ["Ga", 0.0, 0.0, 0.3776], ["Ga", 0.1667, 0.3333, 0.3776], ["Ga", 0.3333, 0.6667, 0.3776], ["Ga", 0.3333, 0.1667, 0.3776], ["Ga", 0.5, 0.5, 0.3776], ["Ga", 0.6667, 0.8333, 0.3776], ["Ga", 0.5, 0.0, 0.3776], ["Ga", 0.6667, 0.3333, 0.3776], ["Ga", 0.8333, 0.6667, 0.3776], ["Ga", 0.8333, 0.1667, 0.3776], ["N", 0.1667, 0.6667, 0.3639], ["N", 0.3333, 1.0, 0.3639], ["N", 0.1667, 0.1667, 0.3639], ["N", 0.3333, 0.5, 0.3639], ["N", 0.5, 0.8333, 0.3639], ["N", 0.5, 0.3333, 0.3639], ["N", 0.6667, 0.6667, 0.3639], ["N", 0.8333, 1.0, 0.3639], ["N", 0.6667, 0.1667, 0.3639], ["N", 0.8333, 0.5, 0.3639], ["N", 0.0, 0.8333, 0.3639], ["N", 1.0, 0.3333, 0.3639], ["H", 0.3333, 1.0, 0.3421], ["H", 0.1667, 0.1667, 0.3421], ["H", 0.3333, 0.5, 0.3421], ["H", 0.5, 0.8333, 0.3421], ["H", 0.6667, 0.6667, 0.3421], ["H", 0.6667, 0.1667, 0.3421], ["H", 0.8333, 0.5, 0.3421], ["H", 0.0, 0.8333, 0.3421], ["H", 1.0, 0.3333, 0.3421], ["Ga", 0.0086, 0.509, 0.9972], ["Ga", 0.1707, 0.8369, 0.0022], ["Ga", 0.9987, 0.0089, 0.0032], ["Ga", 0.1684, 0.3371, 0.9968], ["Ga", 0.3348, 0.6668, 0.0043], ["Ga", 0.3264, 0.1649, 0.0009], ["Ga", 0.5027, 0.5075, 0.0], ["Ga", 0.6699, 0.839, 0.0], ["Ga", 0.5002, 0.0061, 0.9985], ["Ga", 0.6686, 0.3399, 0.0004], ["Ga", 0.8409, 0.6787, 0.9954], ["Ga", 0.828, 0.1708, 0.0012], ["N", 0.1671, 0.6691, 0.0149], ["N", 0.3363, 0.0041, 0.0144], ["N", 0.1664, 0.1737, 0.0146], ["N", 0.3334, 0.4985, 0.0144], ["N", 0.5034, 0.8403, 0.0132], ["N", 0.4986, 0.336, 0.0126], ["N", 0.672, 0.6725, 0.0131], ["N", 0.8297, 0.0052, 0.015], ["N", 0.6628, 0.1717, 0.0144], ["N", 0.8396, 0.5087, 0.0112], ["N", 0.0045, 0.8409, 0.0138], ["N", 0.0012, 0.3396, 0.0121], ["Ga", 0.1654, 0.6661, 0.0561], ["Ga", 0.3344, 0.0008, 0.0557], ["Ga", 0.167, 0.1685, 0.0557], ["Ga", 0.3328, 0.4979, 0.0556], ["Ga", 0.5017, 0.8356, 0.0553], ["Ga", 0.4997, 0.3337, 0.0549], ["Ga", 0.6682, 0.6675, 0.0548], ["Ga", 0.8322, 0.0004, 0.0561], ["Ga", 0.6657, 0.1671, 0.0555], ["Ga", 0.8353, 0.5022, 0.0541], ["Ga", 0.9997, 0.8334, 0.0553], ["Ga", 0.0012, 0.335, 0.0543], ["N", 0.0, 0.5, 0.0692], ["N", 0.1667, 0.8333, 0.0692], ["N", 0.0, 0.0, 0.0692], ["N", 0.1667, 0.3333, 0.0692], ["N", 0.3333, 0.6667, 0.0692], ["N", 0.3333, 0.1667, 0.0692], ["N", 0.5, 0.5, 0.0692], ["N", 0.6667, 0.8333, 0.0692], ["N", 0.5, 0.0, 0.0692], ["N", 0.6667, 0.3333, 0.0692], ["N", 0.8333, 0.6667, 0.0692], ["N", 0.8333, 0.1667, 0.0692], ["Ga", 0.0, 0.5, 0.111], ["Ga", 0.1667, 0.8333, 0.111], ["Ga", 0.0, 0.0, 0.111], ["Ga", 0.1667, 0.3333, 0.111], ["Ga", 0.3333, 0.6667, 0.111], ["Ga", 0.3333, 0.1667, 0.111], ["Ga", 0.5, 0.5, 0.111], ["Ga", 0.6667, 0.8333, 0.111], ["Ga", 0.5, 0.0, 0.111], ["Ga", 0.6667, 0.3333, 0.111], ["Ga", 0.8333, 0.6667, 0.111], ["Ga", 0.8333, 0.1667, 0.111], ["N", 0.1667, 0.6667, 0.1247], ["N", 0.3333, 1.0, 0.1247], ["N", 0.1667, 0.1667, 0.1247], ["N", 0.3333, 0.5, 0.1247], ["N", 0.5, 0.8333, 0.1247], ["N", 0.5, 0.3333, 0.1247], ["N", 0.6667, 0.6667, 0.1247], ["N", 0.8333, 1.0, 0.1247], ["N", 0.6667, 0.1667, 0.1247], ["N", 0.8333, 0.5, 0.1247], ["N", 0.0, 0.8333, 0.1247], ["N", 1.0, 0.3333, 0.1247], ["Ga", 0.1667, 0.6667, 0.1665], ["Ga", 0.3333, 1.0, 0.1665], ["Ga", 0.1667, 0.1667, 0.1665], ["Ga", 0.3333, 0.5, 0.1665], ["Ga", 0.5, 0.8333, 0.1665], ["Ga", 0.5, 0.3333, 0.1665], ["Ga", 0.6667, 0.6667, 0.1665], ["Ga", 0.8333, 1.0, 0.1665], ["Ga", 0.6667, 0.1667, 0.1665], ["Ga", 0.8333, 0.5, 0.1665], ["Ga", 0.0, 0.8333, 0.1665], ["Ga", 1.0, 0.3333, 0.1665], ["N", 0.0, 0.5, 0.1802], ["N", 0.1667, 0.8333, 0.1802], ["N", 0.0, 0.0, 0.1802], ["N", 0.1667, 0.3333, 0.1802], ["N", 0.3333, 0.6667, 0.1802], ["N", 0.3333, 0.1667, 0.1802], ["N", 0.5, 0.5, 0.1802], ["N", 0.6667, 0.8333, 0.1802], ["N", 0.5, 0.0, 0.1802], ["N", 0.6667, 0.3333, 0.1802], ["N", 0.8333, 0.6667, 0.1802], ["N", 0.8333, 0.1667, 0.1802], ["Ga", 0.0, 0.5, 0.222], ["Ga", 0.1667, 0.8333, 0.222], ["Ga", 0.0, 0.0, 0.222], ["Ga", 0.1667, 0.3333, 0.222], ["Ga", 0.3333, 0.6667, 0.222], ["Ga", 0.3333, 0.1667, 0.222], ["Ga", 0.5, 0.5, 0.222], ["Ga", 0.6667, 0.8333, 0.222], ["Ga", 0.5, 0.0, 0.222], ["Ga", 0.6667, 0.3333, 0.222], ["Ga", 0.8333, 0.6667, 0.222], ["Ga", 0.8333, 0.1667, 0.222], ["N", 0.1667, 0.6667, 0.2357], ["N", 0.3333, 1.0, 0.2357], ["N", 0.1667, 0.1667, 0.2357], ["N", 0.3333, 0.5, 0.2357], ["N", 0.5, 0.8333, 0.2357], ["N", 0.5, 0.3333, 0.2357], ["N", 0.6667, 0.6667, 0.2357], ["N", 0.8333, 1.0, 0.2357], ["N", 0.6667, 0.1667, 0.2357], ["N", 0.8333, 0.5, 0.2357], ["N", 0.0, 0.8333, 0.2357], ["N", 1.0, 0.3333, 0.2357], ["H", 0.3333, 1.0, 0.2575], ["H", 0.1667, 0.1667, 0.2575], ["H", 0.3333, 0.5, 0.2575], ["H", 0.5, 0.8333, 0.2575], ["H", 0.6667, 0.6667, 0.2575], ["H", 0.6667, 0.1667, 0.2575], ["H", 0.8333, 0.5, 0.2575], ["H", 0.0, 0.8333, 0.2575], ["H", 1.0, 0.3333, 0.2575], ["Y", 0.9642, 0.3323, 0.6595], ["O", 0.8034, 0.2921, 0.9164], ["Al", 0.4319, 0.9859, 0.9233], ["O", 0.1376, 0.4544, 0.7408], ["Al", 0.006, 0.6334, 0.6513], ["N", 0.1726, 0.0618, 0.8561], ["O", 0.5362, 0.8615, 0.6904], ["Al", 0.4941, 0.749, 0.7205], ["O", 0.6794, 0.8353, 0.9592], ["O", 0.0046, 0.8791, 0.774], ["O", 0.6605, 0.8173, 0.6401], ["O", 0.7232, 0.0068, 0.8588], ["Y", 0.1267, 0.9627, 0.9404], ["Y", 0.4899, 0.6819, 0.9376], ["Y", 0.1051, 0.6261, 0.8266], ["Y", 0.8348, 0.7687, 0.811], ["Al", 0.8334, 0.3291, 0.7854], ["O", 0.9349, 0.1867, 0.8895], ["Al", 0.2202, 0.9394, 0.8711], ["O", 0.6044, 0.021, 0.9064], ["O", 0.3367, 0.6384, 0.7015], ["O", 0.2718, 0.9767, 0.9076], ["Y", 0.6667, 0.2729, 0.7197], ["O", 0.9931, 0.9878, 0.6446], ["O", 0.2945, 0.1437, 0.9618], ["Y", 0.9352, 0.207, 0.7266], ["O", 0.5548, 0.1091, 0.7558], ["Y", 0.9676, 0.1952, 0.9357], ["O", 0.5112, 0.0321, 0.959], ["N", 0.794, 0.2091, 0.6935], ["O", 0.4762, 0.3902, 0.896], ["O", 0.5942, 0.6542, 0.8233], ["Al", 0.2955, 0.0482, 0.7084], ["Y", 0.2523, 0.2694, 0.6678], ["Y", 0.1735, 0.0858, 0.8097], ["O", 0.533, 0.4963, 0.6402], ["N", 0.8801, 0.5864, 0.8311], ["O", 0.0018, 0.4607, 0.7945], ["Al", 0.611, 0.992, 0.7689], ["O", 0.797, 0.1672, 0.9627], ["Al", 0.7023, 0.1012, 0.8304], ["N", 0.8681, 0.7113, 0.9554], ["O", 0.4562, 0.133, 0.69], ["Al", 0.9953, 0.9494, 0.681], ["O", 0.9542, 0.7916, 0.7008], ["O", 0.5019, 0.5154, 0.9605], ["O", 0.0739, 0.1905, 0.7698], ["O", 0.0439, 0.5547, 0.9558], ["O", 0.3409, 0.7452, 0.835], ["O", 0.9738, 0.0125, 0.9643], ["Y", 0.9423, 0.0123, 0.8685], ["Y", 0.2881, 0.3291, 0.7511], ["O", 0.5754, 0.3999, 0.8409], ["Al", 0.4906, 0.1583, 0.653], ["O", 0.9325, 0.9431, 0.9142], ["O", 0.7198, 0.6776, 0.7714], ["N", 0.3092, 0.9884, 0.7983], ["Al", 0.3968, 0.9272, 0.8218], ["Al", 0.7636, 0.1721, 0.8859], ["O", 0.1065, 0.3334, 0.6932], ["O", 0.6691, 0.4621, 0.691], ["O", 0.9348, 0.0066, 0.8166], ["O", 0.2214, 0.6935, 0.7834], ["Al", 0.5601, 0.4896, 0.7149], ["Al", 0.2174, 0.7021, 0.9478], ["Y", 0.5672, 0.4695, 0.792], ["O", 0.396, 0.5104, 0.7758], ["O", 0.536, 0.6946, 0.8927], ["Al", 0.7349, 0.3992, 0.8343], ["O", 0.4858, 0.0047, 0.6405], ["Al", 0.9149, 0.0989, 0.7885], ["O", 0.1492, 0.7949, 0.64], ["Al", 0.8392, 0.8551, 0.9461], ["Al", 0.0918, 0.5488, 0.7637], ["O", 0.8397, 0.3133, 0.749], ["Al", 0.9171, 0.6792, 0.8656], ["Y", 0.5075, 0.8529, 0.874], ["O", 0.98, 0.4912, 0.6315], ["O", 0.7873, 0.0123, 0.7603], ["Y", 0.1823, 0.8585, 0.762], ["N", 0.5661, 0.962, 0.8072], ["O", 0.3484, 0.6728, 0.6399], ["O", 0.3516, 0.1762, 0.639], ["O", 0.8366, 0.1891, 0.8039], ["O", 0.8286, 0.1518, 0.6351], ["O", 0.1535, 0.3246, 0.9581], ["O", 0.2288, 0.8635, 0.7102], ["Al", 0.6758, 0.4782, 0.654], ["O", 0.3873, 0.4056, 0.7018], ["O", 0.5198, 0.1812, 0.9175], ["Y", 0.8469, 0.5135, 0.9336], ["O", 0.155, 0.3366, 0.6374], ["O", 0.8059, 0.5705, 0.8923], ["O", 0.1016, 0.758, 0.8661], ["O", 0.3248, 0.6554, 0.9656], ["O", 0.6428, 0.3148, 0.6393], ["O", 0.3741, 0.2562, 0.7885], ["Y", 0.833, 0.8275, 0.7399], ["Y", 0.4839, 0.2217, 0.8718], ["N", 0.7042, 0.2398, 0.8542], ["O", 0.3497, 0.7903, 0.9194], ["Y", 0.5013, 0.6507, 0.6645], ["O", 0.3021, 0.0929, 0.744], ["O", 0.3943, 0.9836, 0.8578], ["O", 0.5102, 0.8209, 0.7538], ["O", 0.6034, 0.672, 0.7134], ["O", 0.1993, 0.8381, 0.9627], ["O", 0.8398, 0.7837, 0.8593], ["Y", 0.4524, 0.704, 0.7978], ["Al", 0.1631, 0.5084, 0.7049], ["O", 0.6668, 0.342, 0.96], ["Y", 0.459, 0.3221, 0.9393], ["Y", 0.3246, 0.8114, 0.6701], ["Al", 0.4241, 0.1368, 0.7735], ["O", 0.0296, 0.6439, 0.7437], ["O", 0.5505, 0.3898, 0.7444], ["Y", 0.6163, 0.5801, 0.8696], ["Y", 0.7317, 0.0073, 0.6699], ["Al", 0.0512, 0.7081, 0.709], ["O", 0.8824, 0.9911, 0.701], ["Al", 0.6655, 0.1872, 0.9416], ["N", 0.0704, 0.5905, 0.6846], ["O", 0.6956, 0.3482, 0.7972], ["O", 0.1675, 0.074, 0.6923], ["O", 0.8375, 0.6209, 0.6411]]}, "definitions": "The barrier for holes is the channel's valence edge less the insulator's, and that for electrons is the insulator's conduction edge less the channel's. By our own rule, the glass's valence edge passes over one filled level for every 20 anions, which in oxides usually puts it 0.2 to 0.7 eV under the highest, and with nitrogen can put it further. Its conduction edge passes over up to as many empty levels that are spread over fewer than ten atoms.", "run_times": ["r²SCAN and HSE06 on the channel's crystal (4 atoms): 11 s on 16 vCPUs (Intel Xeon).", "melt, quench and vibrations of the glass with PET-MAD, 6 runs (112 atoms): 2,210 to 2,856 s each on 4 vCPUs (AMD EPYC).", "r²SCAN relaxation of the glass in the DFT code, 6 runs (112 atoms): 178 to 834 s each on 16 vCPUs (AMD EPYC, Intel Xeon).", "levels of the glass in the DFT code, once with HSE06 and twice with dielectric-dependent PBE0, 6 runs (112 atoms): 197 to 397 s each on 16 vCPUs (AMD EPYC, Intel Xeon).", "melt and quench of the insulator on the channel with PET-MAD, 10 runs (293 atoms): 1,160 to 1,787 s each on 16 vCPUs (AMD EPYC, Intel Xeon).", "r²SCAN relaxation of the stack in the DFT code, 10 runs (383 atoms): 338 to 972 s each on 16 vCPUs (AMD EPYC, Intel Xeon)."]}